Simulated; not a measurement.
{"formula": "MgAl2O4", "space_group": "Fd-3m", "property": "point defect", "of": {"defect": "Si on Al's site"}, "method": {"name": "HSE06 supercell at one k-point, with the atoms relaxed from where r²SCAN left them after a search in PBEsol, and corrected for its size, with r²SCAN's changes of energy in a larger supercell of 182 atoms", "program": "VASP 6.6.1, with our DFT code for the band gap and the permittivities, and pydefect 0.10.1 for the correction", "known_error": "Twenty donors' levels were 0.13 eV from measured ones on average, but the eight deeper than 0.1 eV were 0.3 off and the worst 1.2; those tests had no larger supercell and no relaxation in the hybrid."}, "notes": ["Charges from +1 to −1 were calculated, in a supercell of 84 atoms whose images lie 9.9 Å apart. There, at one mean-value k-point, away from Γ, VASP relaxed nine defect structures with PBEsol, and then, with r²SCAN, the best at each charge that the defect held. A relaxation stops, often at its first step in the second functional, once it is predicted to gain under 4 meV more in the first or 8 meV in the second, and that gain is counted. One that runs out of steps may have up to 50 meV left. The size correction (after Kumagai and Oba) uses a static permittivity of 7.9.", "Only the nearest neighbours are listed, so longer bonds may be left out.", "The remaining notes are on the crystal's structure and ground state.", "The gap in r²SCAN is typically 20 to 30% too narrow, by our tests."], "caution": "Some of these results are doubtful; see the notes after them.", "values": {"host_band_gap_eV": 7.18, "stable_charges": null, "transition_levels": [{"charges": "+1/-1", "above_valence_band_eV": null, "below_conduction_band_eV": null}]}, "structure": {"origin_choice": 2, "cell": {"a": 8.085}, "sites": [["Mg", "8a", 0.125, 0.125, 0.125], ["Al", "16d", 0.5, 0.5, 0.5], ["O", "32e", 0.2636, 0.2636, 0.2636]], "relaxed_in": "r²SCAN", "starting_structure": "a measured one from the Crystallography Open Database"}, "ground_state": {"method": "r²SCAN", "program": "our DFT code", "energy_above_hull_meV_per_atom": 0, "magnetic_order": "none"}, "notes_on_the_results": {"notes": ["VASP then relaxed the perfect cell and three of the defect's structures in HSE06, on the same lattice. The perfect cell's atoms hardly moved. The valence-band top is the perfect cell's highest level, moved by r²SCAN's step from its k-point to the true top, and the gap of 7.2 eV is HSE06's by our DFT code.", "With r²SCAN, VASP also relaxed the states that are stable or nearly so in a larger supercell, of 182 atoms whose images lie 12.8 Å apart, and corrected them likewise. That changed their energies by −0.04 eV at +1, −0.01 eV at 0 and −0.08 eV at −1. HSE06 wasn't run in that cell, and its energies at those charges are given the same changes.", "As the Fermi level rises through the gap, the defect's charge seems to go from +1 to −1. (+1/−1) isn't settled: at a charge of 0, the study in r²SCAN, with self-interaction taken out, traps its electron, and the hybrid binds it less than that study does, and by under 0.6 eV if at all, starting from a structure from that study. Whatever that state's energy, the charges +1 and −1 cross 6.94 eV above the valence-band top and 0.23 eV below the conduction-band bottom, so the donor level is at least that deep. The charge of −1 may not be stable at all, since the state at a charge of 0 may lie lower.", "Counting from the valence-band top, the study from r²SCAN's energies, in the same gap, has (+1/0) at 6.68 eV. That study's energy at a charge of 0 isn't plain r²SCAN's, whose self-interaction tends to spread a carrier. The trapped electron's energy is taken from its orbital, as calculated in the same structure without that carrier. Not all of that study's levels are settled.", "At a charge of +1, it has 6 O at 1.81 Å, where Al had 6 O at 1.92 Å. At a charge of −1, it has 3 O at 1.83 to 1.90 Å, where Al had 6 O at 1.92 Å, and one O atom has moved 0.8 Å away from the defect's site.", "The defect's own relaxation in HSE06 gained 0.00 eV at +1 and 0.01 eV at −1. With self-interaction taken out, the study in r²SCAN traps an electron 0.50 eV from the conduction-band bottom, at a charge of 0. Methods can differ by half an eV or more on such a carrier, even on one structure.", "These further numbers aren't settled. A state at a charge of 0 isn't counted, since a carrier is bound less than in r²SCAN with its self-interaction taken out. If it is counted, then by HSE06's own states, at +1, 0 and −1, (+1/0) lies 0.51 eV inside the conduction band.", "No starting structure put a second electron into the first one's distortion, so a state with two may lie lower than any here, which would deepen its level or add one.", "HSE06 often makes so wide a gap too narrow, by a few tenths of an eV or, in the widest, by over 2 eV, so levels may lie further from one edge or both than is given, and one just inside the true gap may be missed."]}, "run_times": {"this_property": ["Our DFT code, r²SCAN single point (14 atoms, 4×4×4 k-mesh): 5 s on 4 vCPUs (AMD EPYC).", "Our DFT code, HSE06 single point with band energies (14 atoms, 4×4×4 k-mesh, bands at 1 k-point): 14 s on 16 vCPUs (AMD EPYC).", "Our DFT code, r²SCAN single point with band energies (14 atoms, 5×5×5 k-mesh, bands at 4 k-points): 4 s on 4 vCPUs (AMD EPYC).", "Our DFT code, r²SCAN DFPT Γ-point phonons, permittivity and Born charges with their ground state (14 atoms, 4×4×4 k-mesh, 4×4×4 k-mesh for the density and further k-points of its own for the field's response): 30 s on 4 vCPUs (AMD EPYC).", "pydefect, finite-size charge corrections, 16 runs: 2 to 4 s each on 4 vCPUs (AMD EPYC), summing to 42 s.", "Its runs, timed or not, include those on the perfect crystal, and the semilocal search for the defect's structures."]}}